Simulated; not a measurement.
{"formula": "Bi3InSn2Se8", "space_group": "C2/m", "property": "point defect", "of": {"defect": "N on Se's site", "site": ["Se", "4i", 0.3397, 0, 0.3209]}, "method": {"name": "HSE06 supercell at one k-point, with the atoms held where r²SCAN+rVV10 left them after a search in PBEsol, and corrected for its size", "program": "VASP 6.6.1, with our DFT code for the band gap and the permittivities, and pydefect 0.10.1 for the correction", "known_error": "Only two deep acceptors' levels were checked, which were 0.06 and 0.13 eV deeper than measured."}, "notes": ["Charges from +1 to −1 were calculated, in a supercell of 70 atoms whose images lie 12.4 Å apart. There, at one mean-value k-point, away from Γ, VASP relaxed twelve defect structures with PBEsol, and then, with r²SCAN+rVV10, the best at each charge that the defect held. A relaxation stops, often at its first step in the second functional, once it is predicted to gain under 4 meV more in the first or 8 meV in the second, and that gain is counted. One that runs out of steps may have up to 50 meV left. The size correction (after Kumagai and Oba) uses a static permittivity of 26 to 69 by axis. Of three sites it is on the one that is lowest at a charge of −1, by 0.29 and 0.80 eV in PBEsol. Its other charges were started only there, and on another site its levels may differ. Of the four sites that Se has, only three were calculated.", "Only the nearest neighbours are listed, so longer bonds may be left out.", "A shallow level's depth isn't the hybrid's own, since the model takes its mass and permittivity from the study in r²SCAN.", "The remaining notes are on the crystal's structure and ground state.", "Without spin–orbit coupling, the gap in r²SCAN+rVV10 of a compound of Pb, Bi or Po can be far wider than the real one, as it is in PbTe and Bi₂Te₃.", "With spin–orbit coupling a gap in r²SCAN+rVV10 is usually too narrow, so it needn't be nearer the real one than the gap without."], "caution": "Some of these results are doubtful; see the notes after them.", "values": {"host_band_gap_eV": 0.65, "stable_charges": [0, -1], "transition_levels": [{"charges": "0/-1", "above_valence_band_eV": 0.0, "below_conduction_band_eV": 0.65, "kind": "shallow acceptor"}]}, "structure": {"cell": {"a": 13.636, "b": 4.123, "c": 15.429, "beta": 114.09}, "sites": [["Bi", "2a", 0, 0, 0], ["Bi", "4i", 0.3495, 0, 0.1396], ["In", "2d", 0, 0.5, 0.5], ["Sn", "4i", 0.2819, 0, 0.6428], ["Se", "4i", 0.0028, 0, 0.1918], ["Se", "4i", 0.1184, 0, 0.4648], ["Se", "4i", 0.3354, 0, 0.9365], ["Se", "4i", 0.3397, 0, 0.3209]], "relaxed_in": "r²SCAN+rVV10", "starting_structure": "a calculated one from the Open Quantum Materials Database"}, "ground_state": {"method": "r²SCAN+rVV10", "program": "our DFT code", "energy_above_hull_meV_per_atom": 8, "magnetic_order": "none"}, "notes_on_the_results": {"notes": ["VASP then ran HSE06 on two of the defect's structures and on the perfect cell, with the atoms held. Those are the states that were stable in r²SCAN or might become so, and the hybrid hasn't tested any other charge. The valence-band top is the perfect cell's highest level, moved by r²SCAN's step from its k-point to the true top, and the gap of 0.7 eV is HSE06's by our DFT code. Spin–orbit coupling is left out, and may narrow that gap by up to about 1 eV.", "As the Fermi level rises through the gap, the defect's charge goes from 0 to −1. (0/−1) is shallow: no deeper state of its hole was found, and a hydrogen-like model with a calculated band mass of 0.56 free-electron masses binds it by under 0.01 eV. No positive state was found to be stable in the gap.", "Counting from the valence-band top, the study from r²SCAN+rVV10's energies, in the same gap, has (0/−1) shallow, under 0.01 eV from the valence-band top by a hydrogen-like model.", "At a charge of −1, it has 1 Bi at 2.26 Å, 1 In at 2.27 Å and 2 Sn at 2.31 Å, where Se had 1 In at 2.74 Å, 2 Sn at 2.84 Å and 1 Bi at 2.85 Å, and one Bi atom has moved 0.7 Å towards the defect's site.", "In HSE06 some of the charge is in a band at a charge of 0, so that state is left out.", "These further numbers aren't settled. A state at a charge of 0 isn't counted, since some of the charge is in a band. If it is counted, then by HSE06's own states, at 0 and −1, (0/−1) lies 0.01 eV above the valence-band top. The energy of so spread a hole depends on the cell. At its one k-point, the perfect crystal's highest filled level lies 0.09 eV below the valence-band top, and the hole gains up to 0.07 eV by exchange with itself.", "The remaining notes are on the crystal's structure and ground state.", "Spin–orbit coupling takes the ground state's density of states at the Fermi level from 0.00 to 0.03 per eV per atom."]}, "run_times": {"this_property": ["Our DFT code, r²SCAN single point (14 atoms, 36 k-points): 12 s on 4 vCPUs (AMD EPYC).", "Our DFT code, r²SCAN single point (14 atoms, 135 k-points): 10 s on 16 vCPUs (Intel Xeon).", "Our DFT code, r²SCAN single point with band energies, 3 runs (14 atoms, 80 k-points): from 26 s (bands at 10 k-points) to 75 s (bands at 98 k-points) on 4 vCPUs (Intel Xeon), summing to 2.2 min.", "Our DFT code, r²SCAN single point with band energies, 3 runs (14 atoms): from 7 s (64 k-points, bands at 4 k-points) to 15 s (80 k-points, bands at 10 k-points) on 16 vCPUs, summing to 32 s.", "Our DFT code, HSE06 single point with band energies (14 atoms, 40 k-points, bands at 4 k-points): 3.2 min on 32 vCPUs (AMD EPYC).", "Our DFT code, r²SCAN DFPT Γ-point phonons, permittivity and Born charges with their ground state (14 atoms, 135 k-points, 270-point k-mesh for the density and further k-points of its own for the field's response): 5.9 min on 16 vCPUs (AMD EPYC).", "pydefect, finite-size charge corrections, 12 runs: 2 to 3 s each on 4 vCPUs (AMD EPYC), summing to 28 s.", "Its runs, timed or not, include those on the perfect crystal, and the semilocal search for the defect's structures."]}}